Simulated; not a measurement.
{"property": "adsorption energy beyond DFT", "adsorbate": "InMe3", "adsorbate_name": "trimethylindium", "adsorbate_formula": "C3H9In", "surface": "bare monoclinic ZrO₂(-111)", "series": ["Adsorption of the compounds MMe3 on bare monoclinic ZrO₂(-111), changing the central atom M", "Adsorption of InMe3 on bare oxides, changing the oxide", "Adsorption of InMe3 on monoclinic ZrO₂(-111), changing how the surface is ended"], "definition": "The energy of the slab with one adsorbate, less those of the relaxed clean slab and the free adsorbate, so that a negative one means binding. It has no zero-point, thermal or spin–orbit term.", "slab": "The slab was cut from the bulk crystal, with 3 trilayers, of which the lowest is held. Its back is bare and relaxed. Its cell has 72 O and 36 Zr, and one adsorbate on one side, which is 0.75 per nm².", "structures": "A value beyond DFT is from single points on r²SCAN+rVV10's lattice and structures, and not at its own minimum. The structure with the adsorbate is the lowest found in which it stays whole, from poses that learned potentials proposed. Its In is bonded to 1 O of the surface; 1 of its C is bonded to 1 Zr of the surface.", "methods": {"RPA": "Exact exchange and the RPA's correlation on PBEsol's orbitals, with PAW, cutoffs of 570 eV for the orbitals and 200 eV for the response, and the DFT code's own corrections for that cutoff and for the mesh. It takes the whole slab, without spin, in a cell 24 Å high, with the Γ point, and the free adsorbate in a box. rSE adds renormalised single excitations.", "the functionals": "Plane-wave PAW DFT, with a dipole correction and Gaussian smearing of 0.01 eV, extrapolated to none. r²SCAN+rVV10 relaxed the slabs at a cutoff of 570 eV with the Γ point. rev-vdW-DF2, RPBE-D3, HSE06-D3 and ωB97M-V are self-consistent single points on those structures, at 510 eV (570 for ωB97M-V). D3 is the dftd3 library's, with zero damping for RPBE and Becke–Johnson damping for HSE06. The free adsorbate is in a box, at Γ, relaxed from a conformer that the learned potential OrbMol chose. The DFT code's cutoffs are the middle of a smooth edge, and its single points have its search for lower electronic states. The slab's runs have no spin, and that with the adsorbate was tested for a magnetic state."}, "known_errors": {"beyond DFT": "This sort of face and adsorbate is unchecked against measurements. Against 13 measured energies of small molecules on bare TiO₂, RPA+rSE erred by 0.23 eV (29%) on average, nearly all by binding too strongly, which missed our marks; RPA erred by 0.06 eV (8%) on average, which met our marks; r²SCAN+rVV10 erred by 0.14 eV (18%) in the same cases. rSE can overshoot in bonds to a metal with an empty d shell. In 76 adsorptions on covalent faces, mostly weak ones (with a median of 0.4 eV), correcting a cluster to CCSD(T) moved RPA+rSE by 0.03 eV (6%) on average, and the RPA alone lay 0.09 eV (17%) from the result. In tests of convergence alone, a finer mesh or a higher response cutoff moved the RPA by 0.01 eV (1%) on average.", "the functionals": "Against 25 measured energies of small molecules on bare MgO, TiO₂ and ZnO, r²SCAN+rVV10 passed our check. It missed them by 0.12 eV on average (20% of their mean), always binding too strongly, and changes between like cases by 0.08 eV (23%). The other methods' errors in the energies were 9% in rev-vdW-DF2, 17% in RPBE-D3, 24% in HSE06-D3 and 19% in ωB97M-V. None of those adsorbates had In, so this case counts as unchecked. In 76 adsorptions of molecules on silicon and, less often, its oxide and nitride, mostly weak ones, the mean differences from our values corrected to CCSD(T) were 8% (0.05 eV) for r²SCAN+rVV10, 10% for rev-vdW-DF2, 12% for ωB97M-V, 15% for RPBE-D3 and 17% for HSE06-D3. In 70 random cases, two searches that were at least as thorough as this one differed by over 0.05 eV in five (by up to 1.2 eV, or about 50%), and in a sixth only one of them found a minimum with the molecule whole. So a lower structure is missed in a few per cent or more. In 25 cases, 1.3 to 2 times the area moved the energy by 0.02 eV on average (1%), and 0.19 at most. In 27 cases on nine crystalline faces, a slab half as thick again moved it by 0.01 eV on average (1%) and 0.08 at most, but on rutile TiO₂(110) the thickness moved it by up to 0.3 eV (12%)."}, "adsorption_energy_eV": {"RPA+rSE": -1.47, "RPA": -1.24, "r²SCAN+rVV10": -1.51, "rev-vdW-DF2": -1.14, "RPBE-D3": -1.05, "HSE06-D3": -1.62, "ωB97M-V": -1.55}, "agreement": "All the methods agree on the sign.", "parts_of_RPA+rSE_eV": {"without_correlation": -0.09, "RPA_correlation": -1.15, "single_excitations": -0.23}, "structure": {"about": "In Å, from the slab's nearest atom, with z along the outward normal.", "cell_ang": [[11.97, 0.0, 0.0], [-4.981, 11.115, 0.0], [0.0, 0.0, 30.0]], "adsorbate": ["In -0.78 -0.52 1.97", "C -2.43 1.03 1.80", "H -2.85 0.75 2.77", "H -3.31 0.97 1.14", "H -2.15 2.08 1.89", "C 0.81 0.13 3.28", "H 0.64 -0.15 4.31", "H 0.91 1.22 3.23", "H 1.75 -0.31 2.95", "C -1.58 -2.55 1.82", "H -1.57 -3.09 2.77", "H -2.62 -2.52 1.49", "H -0.97 -3.16 1.14"], "nearest_atoms_of_the_slab": ["O 0.00 0.00 0.00", "O -0.16 -2.45 -1.20", "Zr -2.21 -3.03 -1.13", "O -2.74 2.89 -0.52", "Zr -1.63 0.97 -0.84", "O -2.79 -0.98 -0.62", "O -0.95 -4.80 -0.94", "O -3.41 -4.60 -0.47", "O -3.45 1.04 -2.14", "Zr -4.68 -0.56 -1.45", "O -0.29 2.61 -0.89", "Zr 0.97 -4.25 -1.46", "O -5.82 1.25 -1.18", "Zr -4.62 2.94 -1.46", "O 2.91 -0.87 -0.47", "O -4.27 -2.58 -1.95", "O -5.71 3.75 -0.02"]}, "run_times": ["the RPA on PBEsol's orbitals, in the DFT code, 2 runs (108 to 121 atoms): 74 s each on one H200.", "the RPA on PBEsol's orbitals, for the free adsorbate, in the DFT code (13 atoms): 40 s on one H200."]}